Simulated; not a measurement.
{"formula": "PtRhSnO6", "space_group": "P4_2nm", "property": "magnetic ordering temperature, exchange couplings and magnons", "method": {"name": "r²SCAN fit to collinear orders' energies, with a classical Monte Carlo", "program": "The DFT code and UppASD 6.0.2", "known_error": "On insulators in our tests, it came within a quarter of the measured ordering temperature for 8 of 17, and was mostly too high."}, "notes": ["These values belong to the calculated collinear order, which may well not be the real one, and another order would have others.", "The couplings are from the energies of collinear orders, with the relaxed crystal held. 12 runs were made, in cells of up to 36 atoms. The k-meshes have 50 to 100 points.", "The magnons are from linear spin-wave theory without anisotropy.", "The Curie–Weiss temperature is much rougher than an ordering temperature, and can have the wrong sign where couplings compete.", "A coupling's neighbours are the number of such pairs that an atom of its first site has, on average.", "With the same couplings, quantum spins S would have mean-field and Curie–Weiss temperatures (S + 1)/S times as large as these classical ones.", "The values leave out spin–orbit coupling.", "The remaining notes are on the crystal's structure and ground state.", "The magnetic orders were compared without spin–orbit coupling, which is strong on Rh, and can change which is lowest.", "r²SCAN can choose the wrong magnetic order, or give one to a crystal that really has none."], "caution": "Some of these results are doubtful; see the notes after them.", "structure": {"cell": {"a": 4.592, "c": 9.511}, "sites": [["Pt", "2a", 0, 0, 0], ["Rh", "2a", 0, 0, 0.3359], ["Sn", "2a", 0, 0, 0.6669], ["O", "4c", 0.1866, 0.1866, 0.1681], ["O", "4c", 0.1942, 0.1942, 0.4991], ["O", "4c", 0.1967, 0.1967, 0.8362]], "relaxed_in": "r²SCAN", "starting_structure": "a calculated one from the Alexandria database"}, "values": {"neel_temperature_K": 31, "mean_field_temperature_K": 47, "curie_weiss_temperature_K": 43, "model_keeps_the_order": true, "magnon_bandwidth_meV": 39, "fastest_magnon_speed_km_per_s": 4.0, "slowest_magnon_speed_km_per_s": 1.5, "mean_spins_with_what_they_induce_μB": {"Rh": 1.0}, "chief_couplings": [{"pair": "Rh–Rh", "distance_Å": 4.59, "neighbours": 4, "spins": "opposed", "J_meV": 1.18}, {"pair": "Rh–Rh", "distance_Å": 5.76, "neighbours": 4, "spins": "parallel", "J_meV": 2.68}, {"pair": "Rh–Rh", "distance_Å": 5.76, "neighbours": 4, "spins": "opposed", "J_meV": -1.3}, {"pair": "Rh–Rh", "distance_Å": 6.49, "neighbours": 2, "spins": "parallel", "J_meV": 0.43}]}, "ground_state": {"method": "r²SCAN", "program": "dft", "energy_above_hull_meV_per_atom": 48, "magnetic_order": "antiferromagnetic", "kind_of_order_is_decided_in_this_method": false}, "notes_on_the_results": {"notes": ["Some of its fitted couplings may be false, so none of these values can be relied on.", "They are fitted to E = −Σ J e·e over pairs of unit vectors, so a positive J favours parallel spins. There are 4 couplings, out to 6.5 Å, which take in those of longer bonds. The fit has no separate term for one bond within that reach, at 6.49 Å, so its coupling is either missing or taken in by others. The fit misses the energies by 0.24 meV per spin, where those energies span 16 meV per spin. So large a misfit could hide weak couplings that matter, so the results are rough.", "All of one atom's couplings add up to: Rh +12.0 meV. In such a sum each counts as positive where it favours this order. In the model, parallel spins lie 0.48 meV per spin above this order, with the structure held.", "In the model this order is stable against every small turn, so no spiral, canting or other order lies lower.", "The fit has strong couplings of opposite signs at about 5.8 Å. They may stand in for a longer bond that it lacks, in which case its ordering temperature and magnons may be far off.", "The remaining notes are on the crystal's structure and ground state.", "The magnetic order is undecided, since the lowest states are too close to rank with confidence.", "The gap depends on the order: in r²SCAN and on the same k-points, another state, with a net moment of 1.0 μB per formula unit, has a gap that is 0.12 eV narrower.", "The ground state's band edges weren't searched for again with spin–orbit coupling, so its gap with that may be too wide.", "Without a U, the gap in r²SCAN of a compound with moments on an open d shell can be several times too narrow."]}, "run_times": {"this_property": ["r²SCAN single point, 10 runs (36 atoms, spin-polarised): from 16 s (75 k-points) to 97 s (60 k-points) on 16 vCPUs, summing to 5.6 min.", "r²SCAN single point, 2 runs (18 atoms, 100 k-points, spin-polarised): 14 to 18 s each on 4 vCPUs (AMD EPYC).", "UppASD, classical Heisenberg Monte Carlo temperature scan with the model's ground state and spin waves (4 spins and 28 couplings per cell, supercells of some thousands of spins): 14 s on 16 vCPUs (Intel Xeon).", "Together these used 95 vCPU-minutes."]}}